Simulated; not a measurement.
{"title": "Diffusion of Au through NiAl, by Al vacancies", "series": ["Au in intermetallic compounds, on a host atom's site", "Guests in NiAl, on the Al site"], "method": "Plane-wave PAW DFT in our DFT code, in a neutral periodic cell of the ideal crystal, of fixed size, at 0 K, with no zero-point energy or spin–orbit coupling. The learned potential PET-OMat-S 1.0 proposed starting structures, and gives none of the values. r²SCAN relaxed them with quicker settings: a 2×2×2 k-mesh, a smearing of 0.2 eV, coarser grids, larger cores for a host's late metals, and plane waves that fade out around 390 eV. r²SCAN's energies are single points at those structures, on a 6×6×6 mesh (interpolated from a coarser one) with that cutoff at 510 eV and a search for lower electronic and magnetic states, and are extrapolated from a smearing of 0.1 eV to none. PBEsol, RPBE and optB86b-vdW gave single points on the coarse mesh, with spin only where r²SCAN has moments and with those structures stretched to each one's own lattice, and take r²SCAN's correction for the mesh.", "search": "The potential found 15 forms and tried 54 paths between them. r²SCAN then made 19 relaxations, screened the saddles that could matter by single points, and made 5 climbing-image elastic bands, from bent starts. No saddle's vibrations were calculated. The search allows one vacancy, within 5.2 Å of the guest, and at most one host atom on a wrong site, so it leaves out clusters of vacancies. This is diffusion through the perfect lattice, while in a real film grain boundaries are often much faster.", "definitions": "The migration barrier is the highest saddle of the lowest path found on which the guest can travel without end, over the defect's lowest form. The pair has to travel as a whole, so the vacancy must also get round the guest, or leave it and come back. A binding energy is positive where the two attract. The activation energies are the highest saddle over the lone guest on its site, with and without the cost of making the vacancy, and hold at low temperature while few guests are paired. But where a vacancy costs less than the binding energy, most guests on these sites are paired in equilibrium, so the one with equilibrium vacancies counts from the pair, and equals the migration barrier. Clusters aren't allowed for. A guest that prefers another sort of site has to pay that difference too. A removed host atom goes to a reservoir at either of two limits. Each is where the host meets that pure element (face-centred cubic Ni; face-centred cubic Al) or, if that comes first, where the other element's vacancies cost nothing. Each method has its own limits, which are named as in r²SCAN. These are outer bounds, which ignore antisites, the host's other compounds and any that the guest would form. A relaxation volume is by how much the defect would swell a free crystal, and directions are on the conventional cell's three axes.", "known_errors": "Against measurements, the main method's activation energies with equilibrium vacancies, taken at a pure element's chemical potential or midway between the two and not at these records' narrower limits, were 51% off on average (2.25 eV, and at worst 101% too high, for Mo in MoSi₂) for 10 cases in TiC, ZrC, NbC, NiAl, MoSi₂, TiSi₂, CoSi₂ and TiN, and 9 were too high. That misses our mark for the values. The other functionals erred alike. The cell's size and the search's limits explain a part. The rest, which wasn't tested, is probably that real samples are off stoichiometry, and diffuse by clusters of defects or along boundaries. So diffusion in a real film may be many decades faster. The barrier wasn't checked apart from the other terms. In tests, a final mesh 1.6 times as dense moved 9 barriers by 0.01 eV on average (0.4% of their size, and 0.03 eV at most), and 21 vacancies' formation energies by 0.03 eV on average (1.4% of their size, and 0.13 eV at most). Cells of twice the size moved 14 barriers by 0.09 eV on average (3.0% of their size, and 0.39 eV at most), and 12 vacancies' formation energies by 0.07 eV on average (2.3% of their size, and 0.29 eV at most). VASP in our DFT code's place moved 7 barriers by 0.01 eV on average (0.3% of their size, and 0.02 eV at most), and 4 vacancies' formation energies by 0.01 eV on average (0.3% of their size, and 0.02 eV at most). The search can miss a lower path or form. Of 53 routes that a test searched again, twice as hard and with other potentials, 4 ended with a saddle or a resting form over 0.1 eV lower, and 2 with one that much higher, by up to 23% of the barrier. Binding energies are less sure in proportion. The denser mesh moved 7 of them by 0.03 eV on average (9% of their size, and 0.06 eV at most), and the larger cells moved 10 by 0.04 eV (10%, and 0.14 eV at most).", "host": {"name": "NiAl", "structure": "CsCl type", "space_group": "Pm-3m (221)", "r²SCAN lattice constants, Å": [2.864, 2.864, 2.864], "r²SCAN bulk modulus, GPa": 176, "supercell": "108 sites, at least 12.15 Å from their images", "formation energy, eV per atom": {"r²SCAN": -0.67, "PBEsol": -0.67, "RPBE": -0.64, "optB86b-vdW": -0.66}, "r²SCAN mean Bader charges, e": {"Ni": -1.94, "Al": 1.94}, "r²SCAN chemical potentials, in eV from the pure elements'": {"Ni-rich": {"Ni": 0.0, "Al": -1.34}, "Al-rich (where Ni vacancies cost nothing)": {"Ni": -1.06, "Al": -0.29}}}, "values": {"migration barrier, eV": {"r²SCAN": 2.64, "PBEsol": 2.66, "RPBE": 2.23, "optB86b-vdW": 2.41}, "vacancy's formation energy, eV": {"against pure Al": {"r²SCAN": 2.3, "PBEsol": 2.22, "RPBE": 2.08, "optB86b-vdW": 2.13}, "Ni-rich": {"r²SCAN": 0.96, "PBEsol": 0.88, "RPBE": 0.81, "optB86b-vdW": 0.82}, "Al-rich (where Ni vacancies cost nothing)": {"r²SCAN": 2.01, "PBEsol": 2.0, "RPBE": 1.86, "optB86b-vdW": 1.88}}, "activation energy with equilibrium vacancies, eV": {"Ni-rich": {"r²SCAN": 3.26, "PBEsol": 3.23, "RPBE": 2.73, "optB86b-vdW": 2.92}, "Al-rich (where Ni vacancies cost nothing)": {"r²SCAN": 4.32, "PBEsol": 4.34, "RPBE": 3.77, "optB86b-vdW": 3.98}}, "the lone vacancy": "It rebuilds itself, which gains 0.47 eV in r²SCAN with the quicker settings. Empty or shared site: Ni. An atom of Ni stands on a site of Al.", "binding energy of the lowest pair, eV": {"r²SCAN": 0.34, "PBEsol": 0.31, "RPBE": 0.32, "optB86b-vdW": 0.3}, "activation energy at a fixed concentration of vacancies, eV": {"r²SCAN": 2.31, "PBEsol": 2.35, "RPBE": 1.91, "optB86b-vdW": 2.1}, "the path's highest hop that moves the guest": {"in which": "the guest moves 2.88 Å", "its top over the lowest pair, eV": {"r²SCAN": 2.64, "PBEsol": 2.66, "RPBE": 2.23, "optB86b-vdW": 2.41}}, "directions": "That barrier is for travel in all three dimensions.", "agreement": "r²SCAN, PBEsol, RPBE and optB86b-vdW put the migration barrier from 2.23 to 2.66 eV, a spread of 16% of r²SCAN's value."}, "rates": {"about": "Each is log₁₀ of a rate in s⁻¹, as ν exp(−E/kT) with that functional's energy. ν is 2.3 THz, the frequency in a sine-shaped well of the limiting hop's r²SCAN height, length and mass. That leaves out the entropy and the number of equivalent hops, which can add two or more decades, and an error of 0.1 eV is 0.75 decades at 400 °C.", "one pair's passages over the highest saddle": {"100 °C": {"r²SCAN": -23.3, "PBEsol": -23.5, "RPBE": -17.8, "optB86b-vdW": -20.1}, "400 °C": {"r²SCAN": -7.4, "PBEsol": -7.5, "RPBE": -4.3, "optB86b-vdW": -5.6}, "800 °C": {"r²SCAN": -0.0, "PBEsol": -0.1, "RPBE": 1.9, "optB86b-vdW": 1.1}}}, "the lowest form, in r²SCAN": {"form": "The guest is on a site of Al, 0.19 Å from its centre. Empty or shared site: Ni (2.3 Å from the guest). An atom of Ni (4.6 Å from the guest) stands on a site of Al.", "guest's nearest atoms' distances, Å": {"Ni": [2.59, 2.59, 2.59, 2.63, 2.63, 2.63, 2.73], "Al": [2.69, 2.7, 2.7, 2.93, 2.94, 2.94]}, "guest's Bader charge, e": -1.21, "guest's Bader volume, Å³": 21.0, "guest's moment, μB": 0.0, "relaxation volume, Å³": -2.9, "atoms around the guest (x y z from it, Å)": "Ni -1.42 1.42 -1.64; Ni 1.65 1.41 1.41; Ni -1.42 -1.65 1.41; Ni 1.60 1.36 -1.59; Ni -1.36 -1.60 -1.59; Ni 1.59 -1.60 1.36; Al 0.10 -0.10 2.69; Al 0.10 2.69 -0.10; Al -2.70 -0.10 -0.10; Ni 1.57 -1.58 -1.57; Al 0.10 -0.10 -2.93; Al 2.94 -0.10 -0.10; Al 0.10 -2.94 -0.10"}, "the highest saddle, in r²SCAN": {"on a hop in which": "the guest moves 2.88 Å", "guest's nearest atoms' distances, Å": {"Ni": [2.42, 2.42, 2.42, 2.42], "Al": [3.13, 3.13, 3.13, 3.13]}, "guest's Bader charge, e": -0.45, "guest's Bader volume, Å³": 20.3, "guest's moment, μB": 0.0, "relaxation volume, Å³": 4.9, "atoms around the guest (x y z from it, Å)": "Ni 0.00 1.71 1.71; Ni 0.00 1.70 -1.72; Ni 0.00 -1.72 1.70; Ni 0.00 -1.72 -1.71; Al -1.39 2.81 0.00; Al -1.39 -0.01 2.81; Al 1.39 2.81 0.00; Al 1.39 -0.01 2.81; Al -1.39 -0.01 -2.82; Al 1.39 -0.01 -2.82; Al -1.39 -2.83 0.00; Al 1.39 -2.83 0.00; Ni -2.83 1.42 1.43; Ni 2.83 1.42 1.43; Ni -2.83 1.42 -1.43; Ni 2.83 1.42 -1.44; Ni -2.83 -1.44 1.43; Ni 2.83 -1.44 1.43; Ni -2.83 -1.44 -1.43; Ni 2.83 -1.44 -1.43"}, "path": {"about": "Energies here are r²SCAN's with the quicker settings, over form A, which is the lowest with the final ones. These hops can be repeated without end, and each round advances the guest by 2.03 Å along [1 1 0] on average.", "forms": {"A": {"energy, eV": 0.0, "form": "The guest is on a site of Al, 0.19 Å from its centre. Empty or shared site: Ni (2.3 Å from the guest). An atom of Ni (4.6 Å from the guest) stands on a site of Al."}, "B": {"energy, eV": 0.79, "form": "The guest is on a site of Al, 0.06 Å from its centre. Empty site: Al (4.9 Å from the guest)."}, "C": {"energy, eV": 0.79, "form": "The guest is on a site of Al, 0.01 Å from its centre. Empty site: Al (4.0 Å from the guest)."}, "D": {"energy, eV": 0.79, "form": "The guest is on a site of Al, 0.01 Å from its centre. Empty site: Al (2.9 Å from the guest)."}}, "hops": [{"from": "A", "to": "B", "in which": "an atom of Ni moves 2.08 Å", "top, eV": 0.99}, {"from": "B", "to": "C", "in which": "an atom of Al moves 2.84 Å", "top, eV": 2.47}, {"from": "C", "to": "D", "in which": "an atom of Al moves 2.82 Å", "top, eV": 2.33}, {"from": "D", "to": "D", "in which": "the guest moves 2.88 Å", "top, eV": 2.63}, {"from": "D", "to": "C", "in which": "an atom of Al moves 2.82 Å", "top, eV": 2.33}, {"from": "C", "to": "B", "in which": "an atom of Al moves 2.84 Å", "top, eV": 2.47}, {"from": "B", "to": "A", "in which": "an atom of Ni moves 2.08 Å", "top, eV": 0.99}]}, "run_times": ["r²SCAN relaxation of the perfect supercell, in our DFT code (108 atoms): 32 s on 16 vCPUs (AMD EPYC).", "r²SCAN single points at the full cutoff, on the fine mesh with a search for lower electronic states, and on the coarse mesh, in our DFT code, 5 runs (107 to 108 atoms): 1,017 to 1,885 s each on 16 vCPUs (AMD EPYC, Intel Xeon).", "single points in PBEsol, RPBE, optB86b-vdW, in our DFT code, 4 runs (107 to 108 atoms): 93 to 488 s each on 8 vCPUs (AMD EPYC).", "relaxations of a reference crystal or molecule in each functional, in our DFT code, 8 runs (1 to 4 atoms): 4 to 18 s each on 8 vCPUs (AMD EPYC).", "a search for forms and paths with the learned potential PET-OMat-S 1.0, which only proposes structures (107 atoms): 552 s on 8 vCPUs (AMD EPYC).", "a stretch of the search for the lowest path, which is many r²SCAN relaxations and elastic bands, in our DFT code (107 atoms): 1,175 s on 16 vCPUs (AMD EPYC).", "r²SCAN single points at the full cutoff, on the fine mesh with a search for lower electronic states, and on the coarse mesh, in our DFT code (107 atoms): 1,489 s on 32 vCPUs (Intel Xeon).", "a search for single sites' forms with the learned potential PET-OMat-S 1.0, which only proposes structures, 2 runs (107 to 108 atoms): 71 to 195 s each on 4 vCPUs (AMD EPYC).", "r²SCAN relaxations of one site, in our DFT code, 2 runs (107 to 108 atoms): 48 to 54 s each on 8 vCPUs (AMD EPYC)."]}